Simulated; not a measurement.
{"fragment": "H2", "formula": "H2", "covered_by": "H*, 10 in the cell, or 9.1 a nm²", "face": "Ir(211)", "about": "Part of a network of reactions for the thermal atomic layer deposition of Ir on itself. The slab was cut from the crystal at rev-vdW-DF2's lattice (a = 3.859 Å), and is 8.5 Å thick, with its lowest 50% of atoms held. It has (111) terraces three atoms wide, between (100) steps. In rev-vdW-DF2's tests of this slab with Cl, CO and an adatom, a finer k-mesh than the energies' moved an energy of adsorption by up to 0.008 eV (0.4%), a wider cell (where the site was the same) by 0.009 eV (0.5%), and more held layers by 0.02 eV (1.2%), where the percentages are of those energies' mean size.", "method": "Plane-wave PAW DFT in our DFT code. rev-vdW-DF2 made the structures and vibrations, from starts that learned potentials proposed, and r²SCAN+rVV10, optB88-vdW and RPBE are single points on those structures. optB88-vdW is close kin to rev-vdW-DF2, so their agreement shows little. RPBE has no dispersion, so it binds large fragments too weakly, to the slab and to each other. A star marks what is adsorbed. Energies are electronic, with no zero-point energy unless they say so. PET-MAD ran with D3 dispersion. The slab is Ir72, with its lowest 36 atoms held, in a cell of 1.09 nm² by 25 Å, with a dipole correction. Its k-mesh is 2×2 shifted for structures and 3×3 shifted for energies, which are extrapolated from a Gaussian smearing of 0.2 eV. Each energy had a search for lower electronic states. rev-vdW-DF2's also tested for a magnet, and the other methods have spin only where it found one. In a bond or a structure the slab's atoms are marked (s) and the layer's (l), and z is from the slab's highest atom under the layer alone. Atoms count as bonded within 1.22 times the sum of their covalent radii plus 0.1 Å, and hollows of different stacking aren't told apart. Wavenumbers are with the slab held still, so by the reduced mass the stretch of a bond to one of its atoms is too low, by up to about half where that atom is much the lighter. The layer is held still too, so the stretch of a heavy atom's bond to one of its light atoms can be several times too low. The layer's copies are spectators, and whatever the equation names is added to them. Every structure has that same count, which stay whole on the slab but are arranged anew, and its energy is taken against the layer alone, as its own search arranged it, which needn't be the lowest way. What is added can squeeze the spectators into the rest of a small cell, which can cost more than on a wide face at this coverage. Only a metal atom that is added, bare or in a complex, may bond to spectators, and not if one of its ligands is their like. Any other bond to one counts as another species, and so as another step. Whether such a layer would form, or last at a process's temperature, isn't tested here.", "the_layer_alone_in_rev-vdW-DF2": {"copies_by_their_bonds": {"H to 2 Ir": 10}}, "known_errors": ["Against 9 binding energies of H, O and small molecules on Ru, Rh and Ir, derived from measurements, the mean absolute error was 0.33 eV (29% of the mean size) in rev-vdW-DF2, 0.49 (43%) in r²SCAN+rVV10, 0.33 (29%) in optB88-vdW and 0.29 (25%) in RPBE. In rev-vdW-DF2, all of them were too strong. RPBE's error is mostly that of NH₃ and two alkanes, which it binds too weakly or not at all. In rev-vdW-DF2, 7 differences between them of over 0.2 eV (0.61 on average) were 25% off, and 100% had the right sign. So rev-vdW-DF2 missed our pass mark (0.2 eV and 25%, with differences under 50% off and 85% right in sign). Trends between faces are barely tested. No measured case had a halogen, a precursor or a large ligand, or was on Mo or a compound.", "That check is of clean faces. Among spectators only two values were checked, water's binding among O on Ru and CO's barrier to burning among O on Rh (with 0.44 of a layer, against the measured 0.5), and the mean absolute error was 0.18 eV (20% of the mean size) in rev-vdW-DF2, 0.33 (37%) in r²SCAN+rVV10, 0.18 (21%) in optB88-vdW and 0.27 (30%) in RPBE. These are too few for a pass.", "A lower arrangement may exist. A fragment that is no step's reactant has seldom had such a start.", "Of 161 random states and tops on covered faces, a search twice as long from another seed found one lower by over 0.1 eV for 29 (18%), by 1.12 eV at most, and only a higher one for 25. It found one for 1 of the 2 that had none.", "In 14 random cases with no spin in the narrower cells, VASP's r²SCAN+rVV10 gave the saddles' heights over their two ends within 0.008 eV of this program's on average (1.0% of their mean size), and 0.04 eV at worst."], "search": "The learned potential PET-MAD relaxed 56 starts, and then 32 changes to the lowest. The starts brought the free molecule down onto the layer or into a hole in it, or took its poses from the clean face, so a lower form may lie behind a barrier. One more had DFT's state on the clean face, held while the spectators settled. Some were set aside, as it left the surface (22 starts); it broke up (4 starts). Another learned potential relaxed the lowest again. DFT relaxed 6 of the proposed structures.", "reaction": "H2(g) → H2*", "its_energy_eV": {"covered": {"rev-vdW-DF2": -0.07, "r²SCAN+rVV10": -0.07, "optB88-vdW": -0.09, "RPBE": 0.03, "range": "0.12 eV, of values near zero (0.02 eV without RPBE)", "signs": "too near zero to tell"}, "clean": {"rev-vdW-DF2": -0.06, "r²SCAN+rVV10": -0.07, "optB88-vdW": -0.07, "RPBE": 0.02}}, "rise_from_the_clean_face_eV": {"rev-vdW-DF2": -0.01, "r²SCAN+rVV10": 0.0, "optB88-vdW": -0.01, "RPBE": 0.01, "range": "0.02 eV, of values near zero (0.01 eV without RPBE)", "signs": "too near zero to tell"}, "in_rev-vdW-DF2": {"bonded": "it lies clear of the slab", "bonded_on_the_clean_face": "no bond to the slab", "bonds_to_the_slab_Å": "none, and the nearest contact is 3.24 Å", "own_bonds_Å": {"H1–H2": 0.75}, "bader_charge_e": -0.01, "bader_charges_e": {"H1": -0.0, "H2": -0.01}, "work_function_eV": {"the_layer_alone": 5.6, "with_it": 5.58}, "wavenumbers_cm-1": "30 73 81 101 110 4251", "to_the_nearest_spectators_Å": ["H2–H(l) 3.03", "H2–H(l) 3.05", "H1–H(l) 3.27"], "structure_Å": "H1 0.00 0.00 2.78; H2 0.39 0.41 2.29; H(l) 0.29 -1.81 0.24; H(l) -1.82 -0.09 0.24; H(l) -1.79 -2.21 1.16"}, "doubts": ["Some of these results are doubtful; see the notes after them."], "notes_on_the_results": {"doubts": ["In rev-vdW-DF2 4 of 5 starts of H2* on the clean face didn't stay as they were. The lowest of those became 2 H*, 1.46 eV below the given state, which may be short-lived.", "On PET-MAD 32 of 40 starts of H2* on the clean face broke up, so it may split as it lands. Its state is only the lowest that stayed whole."]}, "run_times": ["a search for a fragment's layers with the learned potential PET-MAD (98 atoms): 2,523 s on 16 vCPUs (AMD EPYC).", "anneals by molecular dynamics, and relaxations with a learned potential, and not DFT (82 atoms): 110 s on one shared H100.", "relaxations with a learned potential, and not DFT, 2 runs (82 to 84 atoms): 1 s each on one shared H100.", "rev-vdW-DF2 relaxation of a slab in our DFT code, 10 runs (82 to 84 atoms): 57 to 376 s each on 16 vCPUs (AMD EPYC, Intel Xeon).", "rev-vdW-DF2 single point on a slab in our DFT code, with a search for lower electronic states, 4 runs (82 to 84 atoms): 46 to 333 s each on 16 vCPUs (AMD EPYC, Intel Xeon).", "a search for a fragment's poses with the learned potential PET-MAD (74 atoms): 238 s on 16 vCPUs (Intel Xeon).", "a search for a fragment's poses among spectators with the learned potential PET-MAD (84 atoms): 410 s on 16 vCPUs (Intel Xeon).", "a search for spectators' places around a held fragment with the learned potential PET-MAD (84 atoms): 93 s on 16 vCPUs (Intel Xeon).", "r²SCAN+rVV10 single point on a slab in our DFT code, with a search for lower electronic states, 2 runs (82 to 84 atoms): 152 to 186 s each on 16 vCPUs (AMD EPYC).", "optB88-vdW single point on a slab in our DFT code, with a search for lower electronic states, 2 runs (82 to 84 atoms): 60 to 80 s each on 16 vCPUs (Intel Xeon).", "RPBE single point on a slab in our DFT code, with a search for lower electronic states, 2 runs (82 to 84 atoms): 40 to 49 s each on 16 vCPUs (AMD EPYC).", "rev-vdW-DF2 force constants of an adsorbate by finite differences in our DFT code (84 atoms): 182 s on 16 vCPUs (AMD EPYC)."]}